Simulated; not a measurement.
{"what": "Decomposition of CH2CCHCCH in the gas", "formula": "C5H4", "about": "The first step by which one uncharged molecule falls into two, in the gas, which competes with atomic layer deposition. Routes of several steps, chains of radicals, reactions between molecules and those on surfaces weren't searched, and any of them can be far faster. The molecule is a precursor, a co-reactant or a possible by-product of a cycle that deposits a conductor, and may never have been made. Formulas show which atoms are joined, and no multiple bonds.", "method": {"program": "The DFT code, in Gaussian basis sets, with all electrons and scalar relativity (X2C), but for the values that are marked as in plane waves.", "search": "The learned potential OrbMol-v2 searched each species' shapes, conformers and spins. It also ranked the breaking of every bond outside a ring, and the usual eliminations, in which an atom or group moves through a ring of up to six to another that then leaves. It sought the saddles of up to six with low products. DFT followed the loss of each ligand from a metal, and what the potential found likeliest of the rest. Retro-ene steps, those that break two bonds of a ring, and most within one alkyl group weren't searched.", "structures": "The lowest few forms of each low spin, and the saddles, were relaxed in PBE0-D3(BJ), which also gave the harmonic vibrations. That used x2c-TZVPPall on C and H, and the energies' basis on other atoms.", "energies": "Single points on those structures, each with a search for lower electronic states, in x2c-TZVPPall (quadruple zeta from K on) with added diffuse functions, and with no counterpoise correction. Open shells are unrestricted, and so is a singlet where that lowers it. Each species has the spin that is lowest in ωB97M-V, which is the main method, and a saddle has the molecule's. ωB97M(2) is a double hybrid, which can fail badly for a partly filled d shell.", "CCSD(T)": "On restricted Hartree–Fock orbitals, in x2c-TZVPPall, plus MP2's change on going to x2c-QZVPPall with added diffuse functions. Hf to Hg instead have cc-pwCVTZ-PP and cc-pwCVQZ-PP, with core potentials. The valence is correlated, with any shells just under it. It isn't extrapolated to a complete basis.", "plane_waves": "Four functionals that are used on metals' surfaces are shown for comparison, and enter no rate. They are PAW single points on the same structures and spins, with 10 Å or more between periodic images, and cutoffs centred on 510 or 570 eV. RPBE has no dispersion, and optB88-vdW is close kin to rev-vdW-DF2, so their agreement shows little.", "thermal_terms": "An ideal gas of rigid rotors with unscaled harmonic vibrations, in one conformer. The entropy of modes under about 100 cm⁻¹ is damped by Grimme's formula. All the methods share these terms, and the spin–orbit shift.", "charges_and_bond_orders": "Intrinsic charges come from the DFT code's own form of intrinsic atomic orbitals, and bond orders are Wiberg–Mayer indices in similar orbitals.", "rates": "A channel with a saddle has transition-state theory's rate, with no tunnelling. One without is a rough ceiling, as no path was calculated: the equilibrium constant, times the rate at which its products would rejoin at every collision of hard spheres 5 Å across. That ceiling and kT/h cap every channel. A barrier to rejoining, a change of spin or the need to line up can make the real rate lower by powers of ten. Each is then slowed to 100 Pa of N2 by Lindemann and Hinshelwood's formula, with strong collisions and harmonic states. They're forward rates alone, and an error of 10 kJ/mol changes one 8-fold at 300 °C. The shared entropies' error can be tenfold too, and isn't in the spread."}, "check_against_measurements": "On 36 measured main-group bond enthalpies (nearly all to H, halogens or alkyls, and none of them to Ga or In), ωB97M-V is off by a mean of 10 kJ/mol (3.1%), and passes the marks that were set beforehand. Against 5 measured rates of silanes' and aluminium alkyls' eliminations at high pressure, the rates were off by a mean factor of 18.1 in ωB97M-V, 19.8 in PBE0-D3(BJ) and 86.0 in r²SCAN-D4. As free-energy barriers, in ωB97M-V, 8 differences between them of over 0.2 eV (0.68 on average) were 29% off, and 100% had the right sign. So ωB97M-V missed our pass mark (tenfold, with differences under 50% off and 85% right in sign). No transition metal's rate was checked, nor the slowing at low pressure.", "searched": {"starts_of_the_molecule": 32, "channels_ranked_by_the_learned_potential": 7, "saddles_sought": 0, "saddles_that_it_found": 0}, "doubts": ["A molecule with a ring or a multiple bond often falls apart fastest by a shift of hydrogen, a retro-ene step or its ring's opening, which the total lacks."], "channels": [{"reaction": "CH2CCHCCH → CH2CCCCH + H", "how": "a covalent bond breaks", "products_less_the_molecule": {"enthalpy_at_298_K_kJ_per_mol": {"ωB97M-V": 352.6, "PBE0-D3(BJ)": 326.5, "r²SCAN-D4": 310.9, "ωB97M(2)": 350.8, "CCSD(T)": 349.7}, "agreement": "They agree on its sign, and span 42 kJ/mol, or 12% of ωB97M-V's.", "the_same_in_plane_waves": {"rev-vdW-DF2": 328.5, "r²SCAN+rVV10": 311.2, "optB88-vdW": 324.4, "RPBE": 307.0}, "PBE0-D3(BJ)_entropy_at_298_K_and_1_bar_J_per_mol_K": 113}, "ceiling_on_the_forward_rate_at_300_°C": {"log10_per_s_in_100_Pa_of_N2": {"ωB97M-V": -15.5, "PBE0-D3(BJ)": -13.1, "r²SCAN-D4": -11.7, "ωB97M(2)": -15.3, "CCSD(T)": -15.2}, "in_ωB97M-V": {"at_high_pressure": {"log10_per_s": -15.5, "Arrhenius_energy_kJ_per_mol": 355, "log10_of_the_prefactor_per_s": 16.9}, "log10_of_the_share_of_10_Pa_of_this_reactant_that_this_step_alone_would_split_at_equilibrium": -11.0}}}, {"reaction": "CH2CCHCCH → CHCCHCCH + H", "how": "a covalent bond breaks", "products_less_the_molecule": {"enthalpy_at_298_K_kJ_per_mol": {"ωB97M-V": 359.2, "PBE0-D3(BJ)": 347.3, "r²SCAN-D4": 339.3, "ωB97M(2)": 357.1, "CCSD(T)": 357.5}, "agreement": "They agree on its sign, and span 20 kJ/mol, or 6% of ωB97M-V's.", "the_same_in_plane_waves": {"rev-vdW-DF2": 355.0, "r²SCAN+rVV10": 339.1, "optB88-vdW": 350.8, "RPBE": 335.4}, "PBE0-D3(BJ)_entropy_at_298_K_and_1_bar_J_per_mol_K": 114}, "ceiling_on_the_forward_rate_at_300_°C": {"log10_per_s_in_100_Pa_of_N2": {"ωB97M-V": -16.0, "PBE0-D3(BJ)": -14.9, "r²SCAN-D4": -14.2, "ωB97M(2)": -15.8, "CCSD(T)": -15.9}, "in_ωB97M-V": {"at_high_pressure": {"log10_per_s": -16.0, "Arrhenius_energy_kJ_per_mol": 362, "log10_of_the_prefactor_per_s": 17.0}, "log10_of_the_share_of_10_Pa_of_this_reactant_that_this_step_alone_would_split_at_equilibrium": -11.3}}}], "these_channels_together": {"conditions": "10 Pa of the vapour in 100 Pa of N2. In ωB97M-V at 300 °C the fastest is CH2CCHCCH → CH2CCCCH + H, which has only a ceiling. It's for single molecules, with no oligomer counted.", "fastest_of_them_at_300_°C": "the same in every method", "log10_of_the_ceiling_on_the_forward_rate_per_s": {"100 °C": {"ωB97M-V": -32.7, "PBE0-D3(BJ)": -29.1, "r²SCAN-D4": -26.9, "ωB97M(2)": -32.5, "CCSD(T)": -32.3}, "200 °C": {"ωB97M-V": -22.2, "PBE0-D3(BJ)": -19.4, "r²SCAN-D4": -17.7, "ωB97M(2)": -22.0, "CCSD(T)": -21.9}, "300 °C": {"ωB97M-V": -15.4, "PBE0-D3(BJ)": -13.1, "r²SCAN-D4": -11.7, "ωB97M(2)": -15.2, "CCSD(T)": -15.2}, "400 °C": {"ωB97M-V": -10.6, "PBE0-D3(BJ)": -8.7, "r²SCAN-D4": -7.5, "ωB97M(2)": -10.4, "CCSD(T)": -10.4}}, "spread_across_methods_in_powers_of_ten": {"100 °C": 5.8, "200 °C": 4.5, "300 °C": 3.7, "400 °C": 3.1}, "°C_at_which_the_ceiling_on_the_forward_rate_reaches_0.01_per_s": {"ωB97M-V": 700, "PBE0-D3(BJ)": 640, "r²SCAN-D4": 595, "ωB97M(2)": 695, "CCSD(T)": 695}, "°C_at_which_CH2CCHCCH → CH2CCCCH + H_alone_would_split_1%_of_10_Pa_of_its_reactant_at_equilibrium": {"ωB97M-V": "over 800", "PBE0-D3(BJ)": "over 800", "r²SCAN-D4": "over 800", "ωB97M(2)": "over 800", "CCSD(T)": "over 800"}}, "species": [{"species": "CH2CCHCCH", "spin_in_ωB97M-V": "singlet", "in_PBE0-D3(BJ)": {"bond_lengths_Å": {"C–H": [1.06, 1.08, 1.09], "C–C": [1.2, 1.29, 1.31, 1.42]}, "dipole_moment_D": 0.78, "highest_filled_level_eV": -7.06, "orbital_gap_eV": 6.25, "zero_point_energy_kJ_per_mol": 171.8, "entropy_at_298_K_J_per_mol_K": 301, "atoms_Å": "C 0.000 0.000 0.000; H 0.356 0.836 -0.552; C -0.405 -0.938 0.633; C -0.872 -2.073 1.344; H -0.808 -3.037 0.846; C -1.370 -2.021 2.554; C -1.865 -1.987 3.751; H -1.230 -2.097 4.624; H -2.927 -1.842 3.915"}}, {"species": "CH2CCCCH", "spin_in_ωB97M-V": "doublet", "in_PBE0-D3(BJ)": {"bond_lengths_Å": {"C–H": [1.06, 1.08], "C–C": [1.21, 1.24, 1.34]}, "atoms_Å": "C 0.000 0.000 0.000; H 0.584 -0.808 -0.370; C -0.667 0.922 0.423; C -1.404 1.941 0.890; C -2.083 2.881 1.320; C -2.822 3.903 1.787; H -2.801 4.169 2.837; H -3.452 4.481 1.124"}}, {"species": "H", "spin_in_ωB97M-V": "doublet"}, {"species": "CHCCHCCH", "spin_in_ωB97M-V": "doublet", "in_PBE0-D3(BJ)": {"bond_lengths_Å": {"C–H": [1.06, 1.08], "C–C": [1.21, 1.38]}, "atoms_Å": "C 0.000 0.000 0.000; H 0.350 -0.815 -0.586; C -0.406 0.925 0.670; C -0.847 1.998 1.426; H -0.292 2.929 1.375; C -1.964 1.940 2.242; C -2.937 1.913 2.964; H -3.793 1.882 3.595"}}], "relaxed_again_in_plane_waves": {"method": "From the same search, relaxed in rev-vdW-DF2 with the spin held, and with vibrations by finite differences. Its entropy is harmonic, at 1 bar, with softer modes raised to 50 cm⁻¹.", "species": [{"species": "CH2CCHCCH", "in_rev-vdW-DF2": {"spin": "singlet", "entropy_at_298_K_J_per_mol_K": 305, "wavenumbers_cm⁻¹_(imaginary_as_negative)": "131 281 331 340 573 586 614 631 837 844 932 966 1107 1308 1417 1980 2136 3017 3027 3096 3386"}}]}, "run_times": ["search over shapes, conformers and spins, with the learned potential OrbMol-v2, 3 runs (8 to 9 atoms): 19 to 28 s each on 4 vCPUs (AMD EPYC).", "rev-vdW-DF2 relaxations and vibrations in plane waves, in the DFT code (9 atoms): 461 s on 8 vCPUs (AMD EPYC).", "single points in four functionals in plane waves, in the DFT code, 5 runs (1 to 9 atoms): 71 to 282 s each on 8 vCPUs (AMD EPYC).", "PBE0-D3(BJ) relaxations and vibrations, in the DFT code, 4 runs (1 to 9 atoms): 3 to 126 s each on 4 vCPUs (AMD EPYC).", "single points in four functionals, with PBE0's charges and bond orders, in the DFT code, 4 runs (1 to 9 atoms): 4 to 40 s each on 4 vCPUs (AMD EPYC).", "survey of the ways to fall apart, with the learned potential OrbMol-v2 (9 atoms): 35 s on 4 vCPUs (AMD EPYC).", "CCSD(T) in a triple-zeta basis, and MP2 in a quadruple-zeta one, in the DFT code, 3 runs (8 to 9 atoms): 24 to 60 s each on 8 vCPUs (AMD EPYC).", "CCSD(T) in a triple-zeta basis, and MP2 in a quadruple-zeta one, in the DFT code (1 atoms): 2 s on 4 vCPUs (AMD EPYC)."]}